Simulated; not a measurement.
{"formula": "ZrO2", "space_group": "P2_1/c", "property": "point defect", "of": {"defect": "Ce on Zr's site"}, "method": {"name": "HSE06 supercell at one k-point, with the atoms relaxed from where r²SCAN left them after a search in PBEsol, and corrected for its size, with r²SCAN's changes of energy in a larger supercell of 144 atoms", "program": "VASP 6.6.1, with our DFT code for the band gap and the permittivities, and pydefect 0.10.1 for the correction", "known_error": "Levels of a 4f shell weren't checked against measurement, but in r²SCAN Eu's lay 1.1 and 2.9 eV nearer the valence band, in two crystals, than an empirical model of spectra puts them; those tests had no larger supercell and no relaxation in the hybrid. This method failed a later check on impurities of many sorts, though it would have passed without the cases in Ge. It missed 11 of 52 measured levels, and we allowed at most a fifth. With each missed one put at a band edge, it was off by 17% of the gap on average, and a guess of mid-gap by 24%. That leaves out 54 more, which it hadn't settled or hadn't been run for. Of the 33 in hosts other than Ge it missed 2, and was off by 9%, against that guess's 24%."}, "notes": ["Charges from +2 to −4 were calculated, in a supercell of 72 atoms whose images lie 9.6 Å apart. There, at one mean-value k-point, away from Γ, VASP relaxed 67 defect structures with PBEsol, and then, with r²SCAN, the best at each charge that the defect held. A relaxation stops, often at its first step in the second functional, once it is predicted to gain under 4 meV more in the first or 8 meV in the second, and that gain is counted. One that runs out of steps may have up to 50 meV left. The size correction (after Kumagai and Oba) uses a static permittivity of 17 to 23 by axis.", "Where Ce has a partly filled d or f shell, its levels are less sure, since its starting structures and spins come from semilocal functionals, and a hybrid too can misplace such a shell. Spin–orbit coupling is left out, though it is strong in the f shell of Ce.", "An electron that might trap itself beside it wasn't sought. This Ce has no valence electron left to give once the defect's charge is 0, so at +2 the further holes are on the host's atoms. Only the nearest neighbours are listed, so longer bonds may be left out.", "The remaining notes are on the crystal's structure and ground state.", "The gap in r²SCAN is typically 20 to 30% too narrow, by our tests."], "caution": "Some of these results are doubtful; see the notes after them.", "values": {"host_band_gap_eV": 5.26, "stable_charges": null, "transition_levels": [{"charges": "+2/0", "above_valence_band_eV": null, "below_conduction_band_eV": null}, {"charges": "0/-1", "above_valence_band_eV": 3.53, "below_conduction_band_eV": 1.73}], "capture_of_a_carrier": {"charge_before": -1, "captures": "hole", "zero_phonon_line_eV": 3.53, "relaxation_energy_eV": 0.99, "mean_phonon_energy_meV": 76, "huang_rhys_factor": 13.0, "classical_barrier_to_nonradiative_capture_eV": 1.62, "emission_peak_if_radiative_eV": 2.54, "emission_width_at_300_K_eV": 0.68}}, "structure": {"cell": {"a": 5.154, "b": 5.225, "c": 5.332, "beta": 99.41}, "sites": [["Zr", "4e", 0.2239, 0.0422, 0.2903], ["O", "4e", 0.0503, 0.7427, 0.5222], ["O", "4e", 0.4313, 0.1674, 0.6551]], "relaxed_in": "r²SCAN", "starting_structure": "a measured one from the Crystallography Open Database"}, "ground_state": {"method": "r²SCAN", "program": "our DFT code", "energy_above_hull_meV_per_atom": 0, "magnetic_order": "none"}, "notes_on_the_results": {"notes": ["VASP then relaxed the perfect cell and five of the defect's structures in HSE06, on the same lattice. The perfect cell's atoms moved by up to 0.01 Å, which gained 0.03 eV, and the defect's structures were given the same moves beforehand. The valence-band top is the perfect cell's highest level, moved by r²SCAN's step from its k-point to the true top. The gap of 5.26 eV is HSE06's by our DFT code on r²SCAN's structure, plus the 0.05 eV by which relaxing widened it at the cell's k-point.", "The study in r²SCAN has these doubts. At a charge of +2 the last two holes are bound hardly more deeply, if at all, than a pair that the perfect crystal holds by itself. So they may well be the host's, and that charge isn't counted. Whether a charge more positive than 0 is stable isn't known, since that turns on an energy that this method can't give. The hybrid started only from its structures, so a level beside a charge of +2 isn't settled here either.", "With r²SCAN, VASP also relaxed the states that are stable or nearly so in a larger supercell, of 144 atoms whose images lie 12.5 Å apart, and corrected them likewise. That changed their energies by +0.11 eV at +2, 0.00 eV at +1, −0.02 eV at 0 and −0.03 eV at −1. HSE06 wasn't run in that cell, and its energies at those charges are given the same changes.", "As the Fermi level rises through the gap, the defect's charge seems to go from +2 to 0, then −1. (+2/0) isn't settled, and came out 0.54 eV above the valence-band top and 4.71 eV below the conduction-band bottom. It takes more than one electron at once (negative U), and there the charge +1 lies 0.23 eV higher. (0/−1) lies 3.53 eV above the valence-band top and 1.73 eV below the conduction-band bottom.", "At a charge of 0, it has 7 O at 2.13 to 2.37 Å, where Zr had 7 O at 2.05 to 2.27 Å. At a charge of −1, with one unpaired electron and 97% of the atoms' spin on one Ce, it has 7 O at 2.23 to 2.43 Å, where Zr had 7 O at 2.05 to 2.27 Å. At a charge of +2, it has 7 O at 2.12 to 2.34 Å, where Zr had 7 O at 2.05 to 2.27 Å, and one O atom has moved 1.3 Å off its site, and two O have formed a bond of 1.45 Å.", "At a charge of −2 the run of a structure that isn't among the stable ones in r²SCAN didn't finish soundly, and is left out.", "The defect's own relaxation in HSE06 gained 0.05 eV at +2, 0.03 eV at +1, 0.01 eV at 0 and 0.01 eV at −1.", "At a charge of −1 the defect can capture a hole from the valence-band top, which frees 3.53 eV. The atoms then move, by 1.4 amu^½ Å in mass-weighted distance, and give 0.99 eV to phonons, so the emission peaks at 2.54 eV. Of that relaxation, 0.33 eV is the correction for the cell's size, mostly for the ions' polarisation beyond it. The motion and its forces are only those within the cell. By the forces that set off that motion, the phonons' mean energy is 76 meV, and so the Huang–Rhys factor is 13. That makes the band 0.65 eV wide at half its height in the cold, and 0.68 eV at 300 K. The two states' parabolas cross 1.6 eV up, which is the classical barrier to capture without light. Any error in HSE06's gap passes into these energies. Stiff modes rule the phonons' mean energy, so the Huang–Rhys factor is a lower bound. This isn't the light of a transition within Ce's own d or f shells, which wasn't calculated. In our one test, HSE06 put the emission of C in GaN 0.6 eV too low.", "HSE06 often makes so wide a gap too narrow, by a few tenths of an eV or, in the widest, by over 2 eV, so levels may lie further from one edge or both than is given, and one just inside the true gap may be missed.", "This defect has no settled list of stable charges in HSE06 or DD-RSH-CAM, so the functionals aren't compared on those, or on whether it has donor or acceptor levels. The one level that can be compared is (0/−1): r²SCAN and HSE06 put it 72% and 67% of the way up their gaps, and differ by 5% of the gap. Levels that aren't settled in HSE06 or DD-RSH-CAM are left out of this comparison, and the functionals may differ more on those. These results aren't independent: each hybrid starts from r²SCAN's structures and spins and tries no other charge, and r²SCAN takes HSE06's band edges."]}, "run_times": {"this_property": ["Our DFT code, r²SCAN single point (12 atoms, 72 k-points): 8 s on 4 vCPUs (AMD EPYC).", "Our DFT code, HSE06 single point with band energies (12 atoms, 40 k-points, bands at 5 k-points): 29 s on 16 vCPUs (AMD EPYC).", "Our DFT code, r²SCAN single point with band energies (12 atoms, 126 k-points, bands at 4 k-points): 7 s on 4 vCPUs (AMD EPYC).", "Our DFT code, r²SCAN DFPT Γ-point phonons, permittivity and Born charges with their ground state (12 atoms, 72 k-points, further k-points of its own for the field's response): 28 s on 16 vCPUs (Intel Xeon).", "pydefect, finite-size charge corrections, 80 runs: 1 to 5 s each on 4 vCPUs, summing to 3.3 min.", "Its runs, timed or not, include those on the perfect crystal, and the semilocal search for the defect's structures."]}}